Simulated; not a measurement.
{"formula": "SrRhCu2", "space_group": "R3m", "property": "optical response and colour of a metal", "method": {"name": "r²SCAN", "program": "dft", "known_error": "In our tests on 21 metals, its reflectance near 633 nm missed the measured one by 4 percentage points in the median, but by 19 to 28 in copper, TiN and AuAl₂, and in an earlier test by 38 in VN."}, "notes": ["The spectrum is that of independent particles, without local fields or spin–orbit coupling. The free electrons' damping isn't calculated, but taken as 0.1 eV. The transitions between bands are smeared by 0.1 eV, and their lifetimes, which would smooth peaks and dips, are left out.", "A reflectance is a flat surface's at normal incidence, and the colour is that of its mirror reflection in daylight. They and ε are means over polarisations. The film is free-standing and has that mean ε, and the sunlight is AM1.5G. The sphere is far smaller than the wavelength, and a value for a range is a mean over photon energy. The dip is the lowest clear local minimum from 390 to 750 nm, and its place is only rough.", "r²SCAN puts the filled d bands of Cu too high, so any transitions from them begin too low, in a true metal by some tenths of an eV.", "The lowest plasmon is taken as the first energy at which ε₁ rises through zero with an ε₂ under 2, or under 5 if that zero is sharp. The strongest peak of energy loss can lie far higher."], "structure": {"cell": {"a": 4.26, "c": 15.482}, "sites": [["Sr", "3a", 0, 0, 0], ["Rh", "3a", 0, 0, 0.1876], ["Cu", "3a", 0, 0, 0.504], ["Cu", "3a", 0, 0, 0.814]], "relaxed_in": "r²SCAN", "starting_structure": "a calculated one from the Alexandria database"}, "values": {"unscreened_plasma_energy_of_free_electrons_eV": 4.53, "least_unscreened_plasma_energy_over_polarisations_eV": 2.98, "polarisation_of_plasmon_and_onset": "across c", "lowest_plasmon_eV": 6.75, "interband_onset_eV": null, "reflectance_percent": {"450 nm": 51, "550 nm": 51, "633 nm": 48, "650 nm": 47}, "permittivity_at_633_nm": {"ε1": 0.19, "ε2": 16}, "dip_in_reflectance": {"wavelength_nm": 670, "reflectance_percent": 47}, "interband_ε2": {"0.5 eV": 19, "0.75 eV": 21, "1 eV": 18, "1.25 eV": 17, "1.5 eV": 16, "2 eV": 15, "3 eV": 8.3, "5 eV": 4.1}, "colour_CIELAB": {"L*": 76, "a*": -2, "b*": -1, "C*": 2}, "sunlight_absorbed_by_an_opaque_piece_percent": 47, "daylight_through_a_10_nm_film_percent": 31, "width_of_hyperbolic_range_eV": 0.0, "absorption_of_a_small_sphere_in_water_um2_per_um3": {"400 to 700 nm": 17, "700 to 1350 nm": 6.1}, "mean_interband_ε2_from_800_to_2500_nm": 19}, "ground_state": {"method": "r²SCAN", "program": "dft", "energy_above_hull_meV_per_atom": 44, "magnetic_order": "none"}, "notes_on_the_results": {"notes": ["The free electrons' plasma energy is 4.53 eV (5.1 across c and 3.0 along c). The plasmon is given for light polarised across c, where the crystal conducts best. With the transitions between bands, the lowest plasmon lies at 6.75 eV, where that polarisation's ε₁ rises through zero and ε₂, with the free electrons' part, is 1.4. By axis, the lowest plasmons are: 6.75 eV across c and 0.81 eV along c.", "Up to 8 eV, the mean ε₂ of the transitions between bands has a local peak of 23 at 0.7 eV. For light polarised across c, the ε₂ of the transitions between bands is already over 1 at 0.3 eV, the lowest energy that is looked at, so no onset is given. A clear window, in which it stays under 1 just above the plasmon, is looked for only where the plasmon lies under 5 eV.", "At 633 nm, by axis, ε is −2.9 + 20i across c and 6.3 + 6.9i along c. Depending on the polarisation, it reflects 56% across c and 30% along c, a contrast of 27 points by the unrounded values.", "Between 0.5 and 5 eV, a small sphere of it in water absorbs with its most prominent peak at 0.73 eV, where its cross-section for each volume is 10 μm² per μm³ and ε is −3.4 + 2.9i for the polarisation that absorbs most. By 5 eV that cross-section has risen further, to 130. The sphere's plasmon needs ε₁ near −3.5 and a small ε₂.", "From 0.81 eV to 4.39 eV, ε₁ is negative for one polarisation and positive for another, and that is the widest of several such stretches. But to count as hyperbolic it has to be larger in size than ε₂ in both, and no such range is 0.05 eV wide. Within that stretch it comes nearest at 2.92 eV, where ε is −6.3 + 8.8i across c and 7.1 + 8.0i along c."]}, "run_times": {"this_property": ["r²SCAN single point with independent-particle optics (4 atoms, 700 k-points, 175-point k-mesh for the optics, 68 bands, k·p interpolation between the k-points): 37 s on 4 vCPUs (AMD EPYC)."]}}